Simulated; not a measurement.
{"formula": "CuAlTeSe", "space_group": "Cc", "property": "band gap under pressure", "method": {"name": "r²SCAN, from cells of slightly less and more volume with the shape and atoms relaxed, at 0 K", "program": "dft", "known_error": "In our tests of r²SCAN on nine mostly stiff crystals without moments, the gap's dE/d ln V was on average 1.0 eV from the measured one and its dE/dP 7 meV per GPa, though a soft crystal's error per GPa can be many times that."}, "notes": ["The slopes leave out spin–orbit coupling, which can change them.", "The remaining notes are on the crystal's structure and ground state.", "r²SCAN puts Cu's and Ag's filled d levels too high, so such a compound's gap is typically 0.6 to 1.1 eV too narrow, and can close."], "values": {"gap_slope_with_pressure_meV_per_GPa": 82.7, "gap_slope_with_log_volume_eV": -5.2, "least_direct_gap_slope_with_log_volume_eV": -5.2, "hydrostatic_bulk_modulus_GPa": 62.9}, "structure": {"cell": {"a": 8.228, "b": 8.225, "c": 7.037, "beta": 124.99}, "sites": [["Cu", "4a", 0, 0.1375, 0], ["Al", "4a", 0.0245, 0.3869, 0.499], ["Te", "4a", 0.1355, 0.1218, 0.7498], ["Se", "4a", 0.1385, 0.3758, 0.2491]], "relaxed_in": "r²SCAN", "starting_structure": "a calculated one from the Open Quantum Materials Database"}, "ground_state": {"method": "r²SCAN", "program": "dft", "energy_above_hull_meV_per_atom": 16, "band_gap_eV": 1.51, "band_gap_with_spin_orbit_eV": 1.46, "magnetic_order": "none"}, "notes_on_the_results": {"notes": ["With 2% less and more volume (steps of 0.02 in ln V), and the shape and atoms relaxed, the pressure changes by +1.32 and −1.20 GPa, which is a bulk modulus of 62.9 GPa. Each 1% of volume changes a by 0.35%, b by 0.35% and c by 0.31%, and the angles too.", "The r²SCAN gap changes by +106 meV when squeezed and by −102 meV when stretched, so dE/d ln V is −5.20 eV and dE/dP is 82.7 meV per GPa.", "The gap stays direct, so the least direct gap has nearly the same slope."]}, "run_times": {"this_property": ["r²SCAN relaxation in a fixed cell, 9 runs (8 atoms, 200 k-points): from 13 s (2 steps) to 35 s (5 steps) on 16 vCPUs (AMD EPYC), summing to 2.8 min.", "r²SCAN single point with band energies, 3 runs (8 atoms, 60 k-points, bands at 59 k-points): 20 to 21 s each on 4 vCPUs (AMD EPYC), summing to 62 s.", "Together these used 49 vCPU-minutes."]}}